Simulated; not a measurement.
{"formula": "NiRh2Cu", "space_group": "Pmm2", "property": "magnetic ground state among collinear orders", "method": {"name": "r²SCAN", "program": "dft", "known_error": "On metals of V to Ni other than oxides and halides in our tests, it told rightly whether a magnet has a net moment or is an antiferromagnet in 82 of 96, made strong magnets' net moments 14% too large on average, and gave moments to 13 of 22 that have no magnetic order. Its competing phases and elements may have used any of our builds. Put on one zero, their energies agreed within 0.13 meV per atom in nine of ten, but about one magnetic run in fifty ended in another state."}, "notes": ["The moments are spins alone, and a site's is that within a sphere whose radius is about 0.4 of its atom's shortest bond.", "A label such as Rh1 counts that element's sites, in the structure's order.", "Moments that are too large can reverse the polarisation's sign, as they do in iron.", "In our tests r²SCAN made most magnetic metals' net moments too large, a few by over half. A weak moment can be several times too large, and even a large one may not be real."], "caution": "Some of these results are doubtful; see the notes after them.", "values": {"magnetic_order": "ferromagnetic", "kind_of_order_is_decided_in_this_method": true, "net_moment_μB_per_formula_unit": 2.21, "magnetisation_T": 0.51, "site_moments_μB": {"Ni": 0.85, "Rh1": 0.62, "Rh2": 0.74, "Cu": 0.1}, "spin_polarisation_at_fermi_level_percent": -5, "list_of_orders": [{"order": "parallel spins", "energy_meV_per_magnetic_atom": 0}, {"order": "spins opposed in none of the Ni–Ni pairs at 2.65 Å, none at 3.67 Å and all at 5.18 Å (0.6 μB on Ni and 0.1 μB on Rh)", "energy_meV_per_magnetic_atom": 8.6}, {"order": "spins opposed in none of the Ni–Ni pairs at 2.65 Å, all at 3.67 Å and all at 5.18 Å (0.6 μB on Ni and 0.1 μB on Rh)", "energy_meV_per_magnetic_atom": 9.3}]}, "structure": {"cell": {"a": 2.65, "b": 3.669, "c": 5.185}, "sites": [["Ni", "1a", 0, 0, 0], ["Rh", "1a", 0, 0, 0.4898], ["Rh", "1d", 0.5, 0.5, 0.749], ["Cu", "1d", 0.5, 0.5, 0.2355]], "relaxed_in": "r²SCAN", "starting_structure": "a calculated one from the Alexandria database"}, "ground_state": {"method": "r²SCAN", "program": "dft", "energy_above_hull_meV_per_atom": 69}, "notes_on_the_results": {"notes": ["By their coarse meshes of k-points, the list's energies can be several meV off.", "The polarisation is averaged over about 0.1 eV, and is negative since it favours the minority spin.", "This is the lowest state found from 21 collinear starts. The list's distances and energies, per Ni or Rh atom, are from rougher runs with fewer k-points, on the structure relaxed from parallel spins. With the two compared states relaxed and with the full k-points, the best other state lies 6.9 meV per Ni or Rh atom higher. The list leaves out further states, from +11.3 up.", "The ground state leaves out spin–orbit coupling, which is strong on Rh, and can change or remove the moments, and with them the order and any gap."]}}